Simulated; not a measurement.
{"formula": "La2MgNi4As3", "space_group": "P-4m2", "property": "Bader charges", "method": {"name": "r²SCAN, with Bader's analysis of the density", "program": "our DFT code", "known_error": "In our tests on over 100 crystals, our DFT code's and VASP's mean charges of an element differed by 0.01 e in the median, and by about 0.3 e at most, in perchlorates, where our DFT code's match a calculation with all the electrons."}, "notes": ["Sites are numbered by element in the order of the structure's list, and are given only where an element's atoms differ by 0.05 e or more.", "A Bader charge is not an oxidation state: in a salt it's usually smaller, and in an alloy it also counts how the atoms share the space.", "Our own script averages the atoms' charges, and gives any maximum of the density on a bond between two like atoms of a non-metal or metalloid to those atoms.", "Electrons between the atoms, as in an electride, count as an atom's unless the density has a maximum there."], "values": {"mean_charges_e": {"La": 1.49, "Mg": 1.49, "Ni": -0.45, "As": -0.89}, "charges_of_unlike_sites_e": {"Ni1": -0.11, "Ni2": -0.09, "Ni3": -0.8, "As1": -1.09, "As2": -0.8}, "mean_basin_volumes_Å3": {"La": 20.8, "Mg": 6.2, "Ni": 15.5, "As": 20.7}}, "structure": {"cell": {"a": 4.149, "c": 9.993}, "sites": [["La", "2g", 0, 0.5, 0.2638], ["Mg", "1a", 0, 0, 0], ["Ni", "1c", 0.5, 0.5, 0.5], ["Ni", "1d", 0, 0, 0.5], ["Ni", "2g", 0, 0.5, 0.8623], ["As", "1b", 0.5, 0.5, 0], ["As", "2g", 0, 0.5, 0.6256]], "relaxed_in": "r²SCAN", "starting_structure": "a calculated one from the Alexandria database"}, "ground_state": {"method": "r²SCAN", "program": "our DFT code", "energy_above_hull_meV_per_atom": 91, "magnetic_order": "none"}, "run_times": {"this_property": ["Our DFT code, r²SCAN single point with Bader charges (10 atoms, 576 k-points): 61 s on 4 vCPUs (AMD EPYC)."]}}